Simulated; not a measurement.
{"formula": "ScZrFeRh", "space_group": "P4mm", "property": "altermagnetism and spin splitting", "method": {"name": "r²SCAN", "program": "dft", "known_error": "Its classing of a given order agreed with a second analysis for all 137 antiferromagnets in our tests, so it is as sure as the calculated order and structure."}, "notes": ["In the calculated order, spins are opposed in half of the Fe–Fe pairs at 3.19 Å and in all at 4.51 Å. The real crystal's pattern can be another.", "The remaining notes are on the crystal's structure and ground state.", "r²SCAN puts the magnetic metals Cr, Fe and Co too low in energy beside many of their compounds, so one that has been made can seem unstable, most of all where that element is among its competing phases.", "r²SCAN can give a metal moments that are too large, or that the real one lacks, and can choose the wrong order."], "caution": "The crystal's structure or ground state is in some doubt; see the notes after the results.", "structure": {"cell": {"a": 3.188, "c": 6.469}, "sites": [["Sc", "1a", 0, 0, 0], ["Zr", "1a", 0, 0, 0.4803], ["Fe", "1b", 0.5, 0.5, 0.2518], ["Rh", "1b", 0.5, 0.5, 0.743]], "relaxed_in": "r²SCAN", "starting_structure": "a calculated one from the Alexandria database"}, "values": {"is_altermagnet": false, "largest_spin_moment_within_a_sphere_μB": 1.24}, "ground_state": {"method": "r²SCAN", "program": "dft", "energy_above_hull_meV_per_atom": 120, "magnetic_order": "antiferromagnetic", "kind_of_order_is_decided_in_this_method": false}, "notes_on_the_results": {"notes": ["It isn't an altermagnet, since a translation takes one spin's atoms to the other's, which makes the two spins' bands the same at every k-point. None of the orders that were searched is one.", "The remaining notes are on the crystal's structure and ground state.", "The magnetic order is undecided, since the lowest states are too close to rank with confidence.", "In its magnetic order, a distortion strains the crystal by up to 0.3%, which is averaged out in the structure that is given."]}}